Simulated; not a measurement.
{"material": "amorphous Si₄₀Y₃₂B₂₈ oxide", "family": "silicate glasses and oxynitrides", "design": {"base": "B", "second": "Si", "second_percent": 40, "third": "Y", "third_percent": 32, "fourth": null, "fourth_percent": 0, "nitrogen": 0}, "nominal_atomic_percent": {"B": 10.37, "O": 62.96, "Si": 14.81, "Y": 11.85}, "method": "One cell of this glass, which learned potentials quenched from the melt and DFT then relaxed. One cell's values scatter about the glass's. Springs kept the hot anions from pairing. So fast a quench leaves more disorder than a real glass has, and the composition may really crystallise or unmix. VASP then calculated the cells in r²SCAN+rVV10 at one k-point, without spin. A cell counts as relaxed if no force is over 0.15 eV/Å. A learned potential proposes how the ions follow a strain or a field, and directions in which it slides are pinned. That can leave one cell's modulus a fifth too high. The moduli are Voigt's averages, an upper bound. Neighbours are counted within 1.32 times the cation's usual distance to its three nearest anions, and their means are over the cations. The mean bond length averages each kind of bond's median. The formation energy is from the elements' crystals and molecules, whose runs had their own cutoff and k-meshes, with no correction. The electrons' responses are plain r²SCAN's. The spectrum is of independent electrons on a finer mesh, with the empty bands raised by HSE06's shift. Tauc's line is fitted where α is 30,000 to 200,000 per cm, and no gap is given where it ends well below the cells' lowest transitions. The index is at 633 nm, from ε∞ in a finite field, with that spectrum's dispersion.", "check_against_measurements": {"summary": "Against measurements on dense films and bulk glasses of oxides and oxynitrides, this method's mean error, and its root-mean-square error in a change, were: density 1% low and 5% (45 cases); Young's modulus 18% low and 21% (29 cases); index 1% high and 3% (34 cases); dielectric constant κ 3% low and 37% (76 cases); Tauc gap 13% low and 23% (31 cases, and 1 with no value). Over amorphous materials of all sorts, they were 1% high and 2% for 50 bond lengths, and 1% high and 13% for 53 coordination numbers. No formation energy or thermal conductivity was compared.", "properties": {"density": {"bar": "met", "least_change_taken_as_resolved": "12%"}, "Young's modulus": {"bar": "missed, with an error in a change of 21% (23% among films), against a bar of 11% and 64% for predicting no change", "least_change_taken_as_resolved": "26%"}, "refractive index": {"bar": "missed, with an error in a change of 4.1% among films, against a bar of 3.5% and 19% for predicting no change", "least_change_taken_as_resolved": "7%"}, "dielectric constant κ": {"bar": "missed, with an error in a change of 37% (45% among films), against a bar of 15% and 90% for predicting no change", "least_change_taken_as_resolved": "57%"}, "Tauc gap": {"bar": "missed, with an error in a change of 23%, against a bar of 9% and 39% for predicting no change", "least_change_taken_as_resolved": "26%"}, "mean bond length": {"bar": "missed, with an error in a change of 2.7% among films, against a bar of 2% and 22% for predicting no change", "least_change_taken_as_resolved": "4%"}, "mean coordination number": {"bar": "missed, with an error in a change of 13% (15% among films), against a bar of 10% and 69% for predicting no change", "least_change_taken_as_resolved": "17%"}}}, "atoms_in_the_cell": {"B": 11, "O": 61, "Si": 14, "Y": 11}, "density_g_per_cm3": 3.358, "youngs_modulus_gpa": 88.263, "mean_coordination": 4.528, "mean_bond_length_angstrom": 1.876, "formation_energy_ev_per_atom": -3.122, "static_dielectric_constant": 7.151, "refractive_index": 1.674, "tauc_gap_ev": 6.561, "bulk_modulus_gpa": 66.774, "shear_modulus_gpa": 34.486, "electronic_dielectric_constant": 2.757, "hse06_gap_between_levels_at_gamma_ev": 5.788, "failures": [], "structure_from_the_learned_potential": {"cubic_cell_side_angstrom": 10.719, "positions_angstrom": {"B": [[2.236, 1.143, 6.505], [8.949, 2.226, 10.164], [7.195, 3.671, 0.016], [3.358, 4.886, 1.278], [2.615, 2.686, 4.404], [7.348, 1.588, 7.28], [0.035, 8.166, 5.03], [6.065, 6.324, 5.277], [3.185, 0.539, 10.622], [4.178, 4.811, 4.501], [6.28, 6.112, 7.855]], "O": [[4.054, 5.981, 0.811], [2.001, 4.945, 1.425], [8.561, 1.408, 0.504], [2.407, 10.623, 5.908], [2.851, 9.073, 8.027], [7.559, 7.417, 1.068], [3.937, 3.674, 1.647], [0.33, 0.749, 1.454], [0.768, 8.59, 6.344], [10.567, 3.415, 6.335], [2.924, 6.103, 9.214], [2.89, 10.504, 0.962], [0.843, 7.174, 4.399], [1.547, 3.768, 8.921], [8.875, 0.504, 2.939], [10.178, 2.323, 9.688], [3.936, 2.78, 8.571], [1.883, 1.249, 7.834], [6.418, 3.356, 2.893], [2.569, 2.263, 5.828], [9.48, 7.632, 5.597], [5.333, 5.099, 5.167], [10.709, 9.371, 9.068], [0.598, 5.844, 7.842], [7.236, 0.744, 8.378], [4.013, 0.109, 9.616], [3.311, 5.844, 4.121], [7.176, 9.223, 9.992], [3.94, 3.481, 4.474], [5.298, 10.411, 4.513], [9.841, 5.941, 1.77], [2.835, 4.926, 6.849], [5.176, 1.309, 2.203], [6.022, 2.987, 0.245], [8.003, 3.16, 9.665], [6.335, 1.822, 6.405], [7.979, 10.331, 5.009], [8.406, 2.811, 4.582], [2.426, 1.711, 10.417], [4.339, 8.187, 9.98], [2.635, 1.619, 3.459], [1.579, 3.594, 3.986], [3.305, 8.137, 5.706], [2.012, 7.735, 0.387], [10.208, 1.02, 5.221], [7.394, 6.169, 4.736], [3.174, 8.28, 3.063], [9.017, 7.12, 9.97], [6.027, 4.825, 7.884], [10.233, 8.346, 1.351], [5.392, 7.395, 4.461], [8.745, 5.702, 7.108], [8.6, 2.172, 7.113], [9.716, 5.235, 4.572], [6.133, 6.875, 6.659], [10.456, 9.327, 4.212], [9.955, 2.901, 2.19], [7.966, 9.037, 7.496], [6.566, 6.827, 9.039], [5.502, 9.54, 7.947], [7.695, 4.627, 0.774]], "Si": [[7.393, 7.602, 10.154], [3.312, 7.022, 10.482], [9.444, 10.564, 4.374], [9.603, 1.374, 1.754], [3.755, 7.463, 4.296], [2.455, 2.378, 8.883], [9.203, 7.163, 0.956], [4.173, 9.386, 8.905], [2.284, 9.115, 6.508], [5.402, 2.851, 1.734], [7.07, 9.873, 8.516], [8.812, 6.117, 5.555], [2.054, 5.205, 8.223], [9.478, 2.406, 5.702]], "Y": [[9.777, 4.013, 8.297], [1.487, 2.726, 1.906], [1.146, 6.902, 2.247], [6.397, 9.042, 5.745], [3.716, 10.552, 3.056], [9.918, 7.88, 7.91], [4.782, 3.478, 6.82], [1.07, 5.099, 5.398], [6.684, 1.379, 4.07], [0.772, 9.69, 0.172], [8.43, 4.415, 2.859]]}}, "structure_relaxed_by_dft": {"cubic_cell_side_angstrom": 10.683, "positions_angstrom": {"B": [[2.201, 1.148, 6.505], [8.925, 2.203, 10.106], [7.163, 3.674, 10.664], [3.339, 4.868, 1.276], [2.596, 2.647, 4.39], [7.334, 1.585, 7.272], [0.047, 8.149, 5.009], [6.052, 6.283, 5.245], [3.17, 0.547, 10.588], [4.175, 4.762, 4.474], [6.27, 6.06, 7.824]], "O": [[4.045, 5.978, 0.846], [1.977, 4.922, 1.401], [8.521, 1.388, 0.485], [2.414, 10.591, 5.926], [2.842, 9.018, 8.031], [7.515, 7.388, 1.079], [3.914, 3.651, 1.631], [0.316, 0.733, 1.465], [0.765, 8.57, 6.331], [10.542, 3.436, 6.338], [2.972, 6.109, 9.186], [2.874, 10.458, 0.951], [0.862, 7.155, 4.387], [1.536, 3.804, 8.926], [8.825, 0.517, 2.94], [10.159, 2.293, 9.63], [3.9, 2.777, 8.555], [1.824, 1.27, 7.831], [6.397, 3.341, 2.853], [2.525, 2.269, 5.821], [9.445, 7.621, 5.559], [5.337, 5.048, 5.132], [10.632, 9.359, 9.035], [0.615, 5.876, 7.838], [7.231, 0.745, 8.376], [4.001, 0.138, 9.575], [3.301, 5.8, 4.11], [7.144, 9.181, 9.97], [3.935, 3.43, 4.451], [5.288, 10.369, 4.497], [9.808, 5.908, 1.761], [2.844, 4.92, 6.836], [5.153, 1.29, 2.165], [5.991, 2.981, 0.205], [7.994, 3.161, 9.614], [6.311, 1.806, 6.399], [7.972, 10.331, 5.04], [8.376, 2.823, 4.58], [2.399, 1.719, 10.402], [4.358, 8.194, 9.998], [2.62, 1.573, 3.453], [1.568, 3.567, 3.956], [3.3, 8.103, 5.692], [1.998, 7.716, 0.378], [10.208, 1.049, 5.197], [7.38, 6.143, 4.696], [3.155, 8.231, 3.037], [8.974, 7.068, 9.935], [6.054, 4.761, 7.851], [10.185, 8.322, 1.343], [5.374, 7.354, 4.428], [8.722, 5.692, 7.074], [8.583, 2.17, 7.099], [9.709, 5.222, 4.535], [6.111, 6.829, 6.631], [10.436, 9.314, 4.186], [9.908, 2.903, 2.16], [7.935, 8.994, 7.474], [6.518, 6.785, 9.01], [5.485, 9.513, 7.921], [7.649, 4.634, 0.748]], "Si": [[7.347, 7.556, 10.125], [3.324, 7.021, 10.469], [9.426, 10.552, 4.369], [9.552, 1.37, 1.745], [3.737, 7.422, 4.278], [2.412, 2.394, 8.873], [9.159, 7.132, 0.956], [4.168, 9.365, 8.891], [2.283, 9.079, 6.507], [5.377, 2.829, 1.696], [7.053, 9.84, 8.499], [8.797, 6.103, 5.516], [2.067, 5.228, 8.211], [9.458, 2.419, 5.699]], "Y": [[9.763, 4.039, 8.299], [1.487, 2.697, 1.891], [1.133, 6.878, 2.238], [6.393, 9.004, 5.717], [3.721, 10.485, 3.021], [9.887, 7.854, 7.876], [4.763, 3.447, 6.803], [1.09, 5.073, 5.372], [6.649, 1.394, 4.077], [0.758, 9.668, 0.158], [8.387, 4.416, 2.846]]}}, "run_times": ["melt and quench on the learned potential PET-MAD-S 1.6 (with VASP's single points, to correct its pressure), 6 runs (97 to 100 atoms): 5,455 to 7,340 s each on 4 vCPUs (AMD EPYC, Intel Xeon).", "r²SCAN+rVV10 relaxation in VASP, 6 runs (97 to 100 atoms): 417 to 5,673 s each on 16 vCPUs (AMD EPYC).", "r²SCAN response to a field in VASP, 4 runs (97 to 100 atoms): 742 to 2,798 s each on 16 vCPUs (AMD EPYC, Intel Xeon).", "r²SCAN+rVV10 force constants in VASP, 4 runs (97 to 100 atoms): 457 to 810 s each on 16 vCPUs (AMD EPYC).", "r²SCAN+rVV10 elastic constants in VASP, 6 runs (97 to 100 atoms): 502 to 1,386 s each on 16 vCPUs (AMD EPYC, Intel Xeon).", "HSE06 levels in VASP, 4 runs (97 to 100 atoms): 141 to 290 s each on 16 vCPUs (AMD EPYC, Intel Xeon).", "r²SCAN optical spectrum in VASP, 4 runs (97 to 100 atoms): 523 to 843 s each on 16 vCPUs (AMD EPYC, Intel Xeon).", "r²SCAN response to a field in VASP (again, by damped steps, as the Born charges had missed their sum rule) (100 atoms): 2,861 s on 16 vCPUs (AMD EPYC)."]}